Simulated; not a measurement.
{"formula": "C16H16N2O5S", "space_group": "P2_1", "property": "orbital make-up of the electronic states", "method": {"name": "r²SCAN+rVV10, with Löwdin's projections of the states", "program": "our DFT code", "known_error": "In our tests on 61 crystals, our DFT code and VASP agreed within 0.05 eV on a centre and 1 point on a share nine times in ten, but another choice of orbitals often changes a share by 10 to 60% of itself, and typically moves a centre by 0.1 eV, or by 0.3 for an early metal's d and 0.7 for a metal's p."}, "notes": ["Our DFT code projects the states on free atoms' orbitals, made orthogonal by Löwdin's method, and our own script averages over energy, so counts and shares are approximate.", "A shell's centre is the mean energy of the middle 80% of its filled states, over all its element's atoms, and its marks are the means around their 10% and 90% points. Its count includes its share of the bonds, so a formally empty shell has one too.", "Energies are from the valence-band top, and states are counted down to −12 eV. A shell may have gaps between its marks, so its centre is a mean and needn't be a level. Weight in a distant band can pull a mark far out, and the centre too.", "The shares of the highest filled and the lowest empty state are means over any states that are degenerate with them. Those within 0.3 eV can differ, since a flatter band nearby can outweigh that state.", "The rest of the states lies in shells that aren't named, such as most elements' outer s, or in no orbital, as between the atoms.", "The remaining notes are on the crystal's structure and ground state.", "In a crystal of molecules, the gap in r²SCAN+rVV10 was typically 35 to 45% narrower than by G₀W₀ in our tests."], "caution": "Some of these results are doubtful; see the notes after them.", "structure": {"cell": {"a": 4.832, "b": 15.389, "c": 10.257, "beta": 98.86}, "sites": [["C", "2a", 0.0138, 0, 0.2648], ["C", "2a", 0.0096, 0.0701, 0.8137], ["C", "2a", 0.0691, 0.9252, 0.7343], ["C", "2a", 0.0695, 0.5503, 0.6346], ["C", "2a", 0.1007, 0.5184, 0.8659], ["C", "2a", 0.1606, 0.9933, 0.8199], ["C", "2a", 0.1769, 0.4338, 0.3556], ["C", "2a", 0.223, 0.9284, 0.2965], ["C", "2a", 0.2371, 0.5786, 0.2764], ["C", "2a", 0.2409, 0.846, 0.7221], ["C", "2a", 0.2649, 0.6163, 0.6617], ["C", "2a", 0.2345, 0.2453, 0.614], ["C", "2a", 0.2902, 0.5859, 0.8958], ["C", "2a", 0.3312, 0.5098, 0.3602], ["C", "2a", 0.3728, 0.6337, 0.7929], ["C", "2a", 0.3937, 0.6615, 0.2783], ["H", "2a", -0.018, 0.5368, 0.533], ["H", "2a", 0.0384, 0.4796, 0.9449], ["H", "2a", 0.08, 0.1239, 0.8785], ["H", "2a", 0.0828, 0.2405, 0.5246], ["H", "2a", 0.1875, 0.8758, 0.2247], ["H", "2a", 0.1418, 0.7759, 0.9707], ["H", "2a", 0.1323, 0.2502, 0.7014], ["H", "2a", 0.2177, 0.9017, 0.3948], ["H", "2a", 0.2465, 0.3801, 0.4204], ["H", "2a", 0.334, 0.6541, 0.5837], ["H", "2a", 0.3513, 0.9863, 0.8898], ["H", "2a", 0.3735, 0.6021, 0.9971], ["H", "2a", 0.4352, 0.9531, 0.2944], ["H", "2a", 0.3704, 0.3014, 0.6093], ["H", "2a", 0.4428, 0.8201, 0.0315], ["H", "2a", 0.477, 0.0163, 0.5706], ["O", "2a", 0.2639, 0.8165, 0.6141], ["O", "2a", 0.2354, 0.2366, 0.272], ["O", "2a", 0.2641, 0.2142, 0.035], ["O", "2a", 0.3393, 0.7188, 0.1966], ["O", "2a", 0.3983, 0.1668, 0.6199], ["N", "2a", 0.2796, 0.824, 0.9566], ["N", "2a", 0.3831, 0.8103, 0.8378], ["S", "2a", 0.4006, 0.2217, 0.1697]], "relaxed_in": "r²SCAN+rVV10", "starting_structure": "a measured one from the Crystallography Open Database"}, "values": {"filled_shells": {"C 2p": {"electrons_per_atom": 2.8, "centre_eV": -4.47, "lower_mark_eV": -9.0, "upper_mark_eV": -0.8}, "H 1s": {"electrons_per_atom": 0.7, "centre_eV": -5.23, "lower_mark_eV": -9.4, "upper_mark_eV": -2.4}, "O 2p": {"electrons_per_atom": 4.6, "centre_eV": -3.41, "lower_mark_eV": -7.0, "upper_mark_eV": -0.8}, "N 2p": {"electrons_per_atom": 3.6, "centre_eV": -4.7, "lower_mark_eV": -9.1, "upper_mark_eV": -0.4}, "S 3p": {"electrons_per_atom": 1.6, "centre_eV": -7.12, "lower_mark_eV": -10.4, "upper_mark_eV": -3.4}}, "shares_within_0.3_eV_of_the_valence_band_top_percent": {"C 2p": 40, "N 2p": 34, "O 2p": 19, "H 1s": 2, "S 3p": 1, "the rest": 5}, "shares_within_0.3_eV_of_the_conduction_band_bottom_percent": {"C 2p": 73, "O 2p": 20, "N 2p": 2, "H 1s": 1, "S 3p": 1, "the rest": 4}, "shares_of_the_highest_filled_state_percent": {"C 2p": 48, "N 2p": 32, "O 2p": 12, "H 1s": 2, "S 3p": 1, "the rest": 4}, "shares_of_the_lowest_empty_state_percent": {"C 2p": 73, "O 2p": 20, "N 2p": 2, "H 1s": 1, "the rest": 4}}, "ground_state": {"method": "r²SCAN+rVV10", "program": "our DFT code", "energy_above_hull_meV_per_atom": 250, "magnetic_order": "none"}, "notes_on_the_results": {"notes": ["What a shell has below the lowest energy that is counted, as in the 2s bands of N, O and F, is left out, so its count can be short. That limit may run through a band here, so the marks and centres of S 3p may depend on it.", "The remaining notes are on the crystal's structure and ground state.", "Its volume ends 5% smaller than in the measured structure from which it began. The calculation leaves out thermal and zero-point expansion."]}, "run_times": {"this_property": ["Our DFT code, r²SCAN+rVV10 single point with density of states (80 atoms, 54 k-points, 288-point k-mesh for the density of states): 15 min on 16 vCPUs (Intel Xeon)."]}}